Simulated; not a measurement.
{"formula": "FeV2Se4", "space_group": "Cm", "property": "magnetocrystalline anisotropy and orbital moments", "method": {"name": "r²SCAN with spin–orbit coupling, in the projected form, by second variation, without the spins' canting", "program": "dft", "known_error": "Our tests hardly cover such a crystal, and so don't give its error. r²SCAN has no unique form for spins that can tilt. On 60 random magnets with small cells, in the DFT code but with older PAW data and coarser k-meshes, the spin–orbit part in its multicollinear form, which we trust less, differed from the projected form's by a median of 21%, and had the other sign for 6."}, "notes": ["These values belong to the calculated collinear order, which may well not be the real one, and another order would have others.", "The anisotropy is for 0 K, and includes the dipolar energy. We haven't tested the orbital moments against measurements.", "The remaining notes are on the crystal's structure and ground state.", "r²SCAN's large moments can open a gap in a chalcogenide or pnictide of Fe, Co or Ni that is really a metal, as FeSe is, though a real gap may also be over twice as wide.", "r²SCAN can choose the wrong magnetic order, or give one to a crystal that really has none."], "caution": "Some of these results are doubtful; see the notes after them.", "structure": {"cell": {"a": 13.192, "b": 3.611, "c": 6.336, "beta": 116.96}, "sites": [["Fe", "2a", 0, 0, 0], ["V", "2a", 0.2584, 0, 0.3253], ["V", "2a", 0.516, 0, 0.6212], ["Se", "2a", 0.1473, 0, 0.8687], ["Se", "2a", 0.3701, 0, 0.7665], ["Se", "2a", 0.6212, 0, 0.3417], ["Se", "2a", 0.8952, 0, 0.3003]], "relaxed_in": "r²SCAN", "starting_structure": "a calculated one from the Materials Project"}, "values": {"anisotropy_constant_MJ_per_m3": 0.079, "anisotropy_energy_meV_per_magnetic_atom": 0.022, "easy_axis": "[0.16 0 1]", "hard_axis": "[1 0 0.28]", "direction_is_clear_of_the_known_error": false, "orbital_moments_μB": {"spins along [0.16 0 1]": {"Fe": 0.067, "V1": -0.012, "V2": -0.015, "Se1": 0.007, "Se2": 0.008, "Se3": 0.006, "Se4": 0.004}, "spins along b": {"Fe": 0.07, "V1": -0.024, "V2": -0.018, "Se1": 0.007, "Se2": 0.006, "Se3": 0.006, "Se4": 0.007}}}, "ground_state": {"method": "r²SCAN", "program": "dft", "energy_above_hull_meV_per_atom": 25, "magnetic_order": "ferrimagnetic"}, "notes_on_the_results": {"notes": ["In the calculated order, spins are parallel out to 3.05 Å, and opposed in all of the Fe–V1 pairs at 3.08 Å and in all of the Fe–V2 pairs at 3.09 Å. An element's sites are numbered as they come in the structure. The real crystal's pattern can be another.", "These values may be far off, even in sign, since it is an insulator whose V has 2 of one spin's d orbitals, and none of the other's, over 80% full.", "Spin–orbit coupling is added to the collinear state by second variation. In r²SCAN the spin moments within atomic spheres are Fe 3.47, V1 −1.83, V2 −1.85, Se1 0.13, Se2 0.18, Se3 0.17, Se4 0.11 μB. The magnetic atoms are taken to be those of Fe, V1 and V2. Without spin–orbit coupling, and on a rough k-mesh, the gap is about 0.3 eV.", "The easiest direction comes out as [0.16 0 1]. Spins along b cost 0.0222 meV per magnetic atom more, and along [1 0 0.28], the hardest, 0.1854. The barrier between the first two is K = 0.079 MJ/m³, to within about 0.026 from the k-points and their smearing. K is less than semilocal functionals usually miss by in an insulator, so which direction is easier isn't settled.", "In meV per magnetic atom, the energy along b less that along [0.16 0 1] is made of +0.054 from spin–orbit coupling in second variation and −0.032 from the dipolar fields between the atoms (without a sample's shape). Half the change in each element's spin–orbit energy is Fe +0.015, V +0.004, Se +0.034. That splits what two elements cause together equally between them, and would add up to the first part if second order were exact.", "Orbital moments are means over a site's atoms, projected on orthogonalised (Löwdin) atomic orbitals, in second variation, and positive where parallel to the atom's spin.", "The dipolar part is summed over the spin density of the run without spin–orbit coupling. It leaves out each atom's field on itself, taking an atom to be all the points that lie nearest to it.", "In its projected form, r²SCAN sees the spin density only along the direction that is being tested, so a tilt of the spins away from that direction has no exchange field. Symmetry lets the spins cant when they lie along some of these directions. The projected form leaves out the energy of that canting, which can exceed the whole anisotropy, and reverse its sign. Second variation in the multicollinear form, which includes canting but can also give an ion a false anisotropy, above all one of spin ½, would make the whole energy along b less that along [0.16 0 1] +0.0317 meV per magnetic atom, in place of +0.0222.", "The finest k-mesh has 1,080 points, with a smearing of 0.05 eV. The directions are compared by their free energies at that smearing. The PAW data and the cutoff, of 561 eV, are the defaults of the DFT code."]}, "run_times": {"this_property": ["r²SCAN single point (7 atoms, 135 k-points, spin-polarised): 64 s on 4 vCPUs (Intel Xeon).", "NumPy and SciPy, dipolar sum over the spin density: 8 s on 4 vCPUs (Intel Xeon).", "r²SCAN single point with force-theorem magnetic anisotropy, continued from the converged state, 2 runs (7 atoms, 135 k-points, 1,080-point k-mesh for the non-self-consistent bands, spin-polarised): 7.0 to 8.6 min each on 4 vCPUs (Intel Xeon).", "Together these used 67 vCPU-minutes."]}}